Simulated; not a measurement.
{"formula": "Cs2NbAt2Br4", "space_group": "I4/mmm", "property": "electric field gradients and quadrupole couplings", "method": {"name": "r²SCAN+rVV10", "program": "dft", "known_error": "In our tests on 74 crystals, none a known magnet or with a U, 83 quadrupole couplings lay typically 10% from the measured ones, but small ones can be far off, and in four salts with nearly degenerate d orbitals Fe's Mössbauer splittings were mostly 1.6 to 3 times too large."}, "notes": ["The gradients are for atoms at rest. Vzz is the tensor's principal value of largest size. A coupling is the size of eQVzz/h, for the isotope's tabulated quadrupole moment Q (Stone, IAEA, INDC(NDS)-0833, 2021).", "Spin–orbit coupling is left out, which can move the gradients at and beside At. In our tests it moved some heavy elements' by next to nothing, and Bi's in Bi₂Se₃ by over half.", "We haven't compared a gradient at At with measurement, so the known error doesn't cover it.", "The gradients are those of the magnetic state, whose order, uneven filling of the orbitals or slight distortion can give a site a gradient or an asymmetry that the structure's symmetry forbids. Where it makes a site's atoms differ, the largest is given. An NQR line leaves out the hyperfine field of that order, which would split it.", "The remaining notes are on the crystal's structure and ground state.", "Nearly all the compounds of At from which the hull is built are copies of like elements' compounds, so a missing competing phase is likelier than usual.", "Spin–orbit coupling, left out unless a result names it, is strong in At. In our r²SCAN tests it raised four astatides' formation energies by 0.2 eV per At atom, lowered KAtF₄'s by as much, and narrowed the astatides' gaps by up to 0.9 eV.", "Without a U, the gap in r²SCAN+rVV10 of a compound with moments on an open d shell can be several times too narrow.", "r²SCAN+rVV10 can choose the wrong magnetic order, or give one to a crystal that really has none."], "caution": "The crystal's structure or ground state is in some doubt; see the notes after the results.", "structure": {"cell": {"a": 7.938, "c": 10.927}, "sites": [["Cs", "4d", 0, 0.5, 0.25], ["Nb", "2a", 0, 0, 0], ["At", "4e", 0, 0, 0.267], ["Br", "8h", 0.2296, 0.2296, 0]], "relaxed_in": "r²SCAN+rVV10", "starting_structure": "a guess, made by putting other elements into another crystal's structure, with its cell estimated from like compounds, by learned potentials and a fit to DFT's volumes"}, "values": {"sites": {"Cs": {"Vzz_1e21_V_per_m2": 2.27, "asymmetry": 0.58, "isotope": "133Cs", "quadrupole_coupling_size_MHz": 0.188, "highest_NQR_line_MHz": 0.039}, "Nb": {"Vzz_1e21_V_per_m2": 11.1, "asymmetry": 0.39, "isotope": "93Nb", "quadrupole_coupling_size_MHz": 85.5, "highest_NQR_line_MHz": 14.1}, "At": {"Vzz_1e21_V_per_m2": 64.7, "asymmetry": 0.39}, "Br": {"Vzz_1e21_V_per_m2": 15.9, "asymmetry": 0.31, "Vzz_axis": "at right angles to c (towards a neighbouring Nb)", "isotope": "79Br", "quadrupole_coupling_size_MHz": 119, "highest_NQR_line_MHz": 60.4}}}, "ground_state": {"method": "r²SCAN+rVV10", "program": "dft", "energy_above_hull_meV_per_atom": 11, "magnetic_order": "ferromagnetic", "kind_of_order_is_decided_in_this_method": false}, "notes_on_the_results": {"notes": ["By Löwdin's projections, Br's p orbital along the axis of Vzz holds 1.69 electrons, and the two across it 1.82 each on average. These counts move charge from anions to cations, so they compare only between sites with like neighbours, and to about 0.03 electron. In our tests an imbalance of under 0.2 electron followed the gradient poorly.", "The remaining notes are on the crystal's structure and ground state.", "One compound that might be among its lowest competing phases, Nb₁₂At₂₁Br (structure by analogy, space group Pcc2, with 68 atoms in its primitive cell), went uncalculated, so the energy above the hull may be too low.", "The magnetic order is undecided, since the lowest states are too close to rank with confidence.", "A distortion to a lower symmetry shifts atoms by up to 0.01 Å, which is averaged out in the structure that is given."]}, "run_times": {"this_property": ["r²SCAN+rVV10 single point with electric field gradients, 2 runs (9 atoms, spin-polarised): 6.0 min (8×8×8 k-mesh) and 11 min (1,152 k-points) on 4 vCPUs (Intel Xeon).", "r²SCAN+rVV10 single point (9 atoms, 300 k-points, spin-polarised): 3.0 min on 4 vCPUs (Intel Xeon).", "Together these used 82 vCPU-minutes."]}}